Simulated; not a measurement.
{"material": "AlN with Zn on 6.25% of the cation sites and Mo on 2.08% of the cation sites, stress-free", "series": ["AlN with 3n Zn on cation sites and n Mo on cation sites, in a cell of 48 formula units, stress-free: the number n changes"], "method": "Plane-wave PAW DFT in our DFT code, with static nuclei, in a neutral periodic cell of 48 formula units, Al44Zn3MoN48. Structures were searched with the learned potential PET-MAD, which also proposed the steps, and relaxed on r²SCAN+rVV10's forces at the k-point (¼, ¼, ¼). Values in r²SCAN, PBEsol and LDA are each relaxed again in that functional, on its own lattice, and HSE06's are single points on the r²SCAN+rVV10 structures. Energies, gaps and charges are taken on four k-points that include Γ, after a search for lower electronic states, which also tries spin in the main method, and in the others if the gap is narrow. A gap is between the last filled and the first empty level there, a defect's included. The smooth cutoff is centred at 570 eV, or 510 eV in HSE06. The cell's size and c/a are free, and it keeps its hexagonal or cubic shape. The cations are in one fixed quasi-random arrangement. Coordinations are Hoppe's effective ones, with their weighted bond lengths. The layered structure is the wurtzite's own cell, relaxed with each column's mean buckling held at zero, so it needn't be a minimum. Rock salt and zinc blende have a quasi-random arrangement of their own. Two cells' levels are lined up by the mean electrostatic potential at their N atoms. There is no vibrational, surface or interface energy.", "known_errors": ["The checks against measurements give mean differences, for r²SCAN+rVV10 unless another method is named. Our marks were set beforehand. A value's is in brackets, and changes between compositions or stresses have to be within 50% of their size, with 80% going the right way.", "The lattice constant a, against AlScN and GaScN films: 0.8% off on 13 values (mark 1%); the changes are 31% off; 9 of 9 go the right way. This met our marks.", "The ratio c/a, against AlScN, AlBN, GaScN and ZnMgO films: 0.9% off on 20 values (mark 1.5%); the changes are 33% off; 12 of 12 go the right way. This met our marks.", "The HSE06 gap, against AlScN, AlBN, AlYN and ZnMgO films: 12% off on 13 values (mark 10%); the changes are 39% off; 7 of 8 go the right way. This missed our marks.", "The dopant's share past which rock salt is lower than wurtzite, against where it first appears in films: 33% off on 4 values (mark 25%). This missed our marks. It's 49% against 35 to 40% in AlScN, 37% against 58% in ZnMgO, and 19% against 30% in AlCrN.", "Other dopants weren't checked, nor the effects of vacancies or strain.", "VASP's r²SCAN+rVV10 differs by 1% on 7 energies (of 339 meV per formula unit on average).", "In undoped crystals, on 33 energies (of 350 meV per formula unit on average), the differences from the RPA are 3% for r²SCAN+rVV10, 5% for r²SCAN, 9% for PBEsol, 6% for LDA and 4% for HSE06.", "A doped cell's stress-free phases are searched twice, the second time harder. So a lower form may remain.", "Another quasi-random arrangement of the dopants changed 36 energies between phases by 5% on average, and 27 meV per formula unit at most."], "energy_over_the_wurtzite_phase_meV_per_formula_unit": {"layered hexagonal (held flat)": {"r²SCAN+rVV10": 205.6, "r²SCAN": 215.8, "PBEsol": 173.5, "LDA": 170.5, "HSE06": 204.9, "methods_agree_on_the_sign": "yes"}, "rock salt": {"r²SCAN+rVV10": 312.6, "r²SCAN": 355.4, "PBEsol": 224.8, "LDA": 211.0, "HSE06": 309.3, "methods_agree_on_the_sign": "yes"}, "zinc blende": {"r²SCAN+rVV10": 28.7, "r²SCAN": 29.1, "PBEsol": 25.9, "LDA": 26.1, "HSE06": 33.3, "methods_agree_on_the_sign": "yes"}}, "lowest_of_these": {"r²SCAN+rVV10": "wurtzite", "r²SCAN": "wurtzite", "PBEsol": "wurtzite", "LDA": "wurtzite", "HSE06": "wurtzite"}, "changes": {"from": "AlN, stress-free", "the layered hexagonal (held flat) phase's energy over the wurtzite phase's, in meV per formula unit": {"r²SCAN+rVV10": -11.8, "r²SCAN": -11.6, "PBEsol": -11.2, "LDA": -10.7, "HSE06": -11.0, "methods_agree_on_the_sign": "yes"}, "the rock salt phase's energy over the wurtzite phase's, in meV per formula unit": {"r²SCAN+rVV10": 11.7, "r²SCAN": 13.2, "PBEsol": 16.1, "LDA": 17.0, "HSE06": 18.9, "methods_agree_on_the_sign": "yes"}, "the zinc blende phase's energy over the wurtzite phase's, in meV per formula unit": {"r²SCAN+rVV10": -19.2, "r²SCAN": -19.2, "PBEsol": -18.6, "LDA": -19.0, "HSE06": -19.0, "methods_agree_on_the_sign": "yes"}, "the wurtzite phase's gap, in eV": {"r²SCAN+rVV10": -3.61, "r²SCAN": -3.61, "PBEsol": -2.99, "LDA": -3.33, "HSE06": -3.49, "methods_agree_on_the_sign": "yes"}, "the wurtzite phase's last filled and first empty levels, in eV": {"HSE06": [0.61, -2.88]}}, "phases": {"wurtzite": {"search": "PET-MAD relaxed 51 starts, of which 51 kept this phase, and r²SCAN+rVV10 refined 2.", "r²SCAN+rVV10": {"a_A": 3.122, "c_A": 4.992, "c_over_a": 1.599, "mean_u": 0.3826, "least_and_most_buckling_of_a_column_A": [0.46, 0.62], "volume_per_cation_site_A3": 21.07, "by_element": {"Al": {"coordination": 4.0, "bond_A": 1.888, "bader_charge_e": 2.5}, "Zn": {"coordination": 3.9, "bond_A": 2.013, "bader_charge_e": 1.1}, "Mo": {"coordination": 4.0, "bond_A": 1.868, "bader_charge_e": 2.28}, "N": {"coordination": 3.9, "bond_A": 1.894, "bader_charge_e": -2.41}}}, "r²SCAN": {"a_A": 3.126, "c_A": 4.999}, "PBEsol": {"a_A": 3.13, "c_A": 5.0}, "LDA": {"a_A": 3.105, "c_A": 4.959}, "gap_eV": {"r²SCAN+rVV10": 1.28, "r²SCAN": 1.29, "PBEsol": 1.12, "LDA": 1.09, "HSE06": 2.14}}, "layered hexagonal (held flat)": {"r²SCAN+rVV10": {"a_A": 3.298, "c_A": 4.191, "c_over_a": 1.271, "mean_u": 0.5, "least_and_most_buckling_of_a_column_A": [0.0, 0.0], "volume_per_cation_site_A3": 19.74, "by_element": {"Al": {"coordination": 4.6, "bond_A": 1.943, "bader_charge_e": 2.53}, "Zn": {"coordination": 4.6, "bond_A": 2.053, "bader_charge_e": 1.16}, "Mo": {"coordination": 4.5, "bond_A": 1.925, "bader_charge_e": 2.31}, "N": {"coordination": 4.6, "bond_A": 1.948, "bader_charge_e": -2.44}}}, "r²SCAN": {"a_A": 3.301, "c_A": 4.199}, "PBEsol": {"a_A": 3.308, "c_A": 4.199}, "LDA": {"a_A": 3.283, "c_A": 4.157}, "gap_eV": {"r²SCAN+rVV10": 0.77, "r²SCAN": 0.78, "PBEsol": 0.61, "LDA": 0.6, "HSE06": 1.47}, "last_filled_and_first_empty_levels'_shifts_from_the_wurtzite_phase_eV": {"HSE06": [0.76, 0.09]}}, "rock salt": {"search": "PET-MAD relaxed 51 starts, of which 51 kept this phase, and r²SCAN+rVV10 refined 2.", "r²SCAN+rVV10": {"a_A": 4.062, "volume_per_cation_site_A3": 16.76, "by_element": {"Al": {"coordination": 5.9, "bond_A": 2.023, "bader_charge_e": 2.54}, "Zn": {"coordination": 5.9, "bond_A": 2.116, "bader_charge_e": 1.22}, "Mo": {"coordination": 5.7, "bond_A": 2.006, "bader_charge_e": 2.39}, "N": {"coordination": 5.9, "bond_A": 2.027, "bader_charge_e": -2.46}}}, "r²SCAN": {"a_A": 4.067}, "PBEsol": {"a_A": 4.072}, "LDA": {"a_A": 4.037}, "gap_eV": {"r²SCAN+rVV10": 0.97, "r²SCAN": 0.99, "PBEsol": 0.79, "LDA": 0.77, "HSE06": 1.67}, "last_filled_and_first_empty_levels'_shifts_from_the_wurtzite_phase_eV": {"HSE06": [0.46, 0.0]}}, "zinc blende": {"search": "PET-MAD relaxed 51 starts, of which 51 kept this phase, and r²SCAN+rVV10 refined 2.", "r²SCAN+rVV10": {"a_A": 4.387, "volume_per_cation_site_A3": 21.1, "by_element": {"Al": {"coordination": 4.0, "bond_A": 1.89, "bader_charge_e": 2.49}, "Zn": {"coordination": 3.8, "bond_A": 2.011, "bader_charge_e": 1.07}, "Mo": {"coordination": 4.0, "bond_A": 1.86, "bader_charge_e": 2.26}, "N": {"coordination": 3.9, "bond_A": 1.895, "bader_charge_e": -2.4}}}, "r²SCAN": {"a_A": 4.392}, "PBEsol": {"a_A": 4.396}, "LDA": {"a_A": 4.361}, "gap_eV": {"r²SCAN+rVV10": 1.57, "r²SCAN": 1.58, "PBEsol": 1.39, "LDA": 1.36, "HSE06": 2.43}, "last_filled_and_first_empty_levels'_shifts_from_the_wurtzite_phase_eV": {"HSE06": [0.01, 0.31]}}}, "r²SCAN+rVV10_structure_of_the_wurtzite_phase": {"cell_A": [[9.366, 0.0, 0.0], [0.0, 10.814, 0.0], [0.0, 0.0, 9.984]], "fractional_positions": {"Al": "0.9996 0.9998 0.0013; 0.1654 0.2494 0.0023; 0.0008 0.1655 0.2513; 0.1646 0.4157 0.2516; 0.0001 0.9987 0.4988; 0.1659 0.2499 0.4982; 0.0000 0.1649 0.7496; 0.1590 0.4135 0.7525; 0.9998 0.5016 0.0018; 0.1651 0.7506 0.0022; 0.9996 0.6678 0.2506; 0.1659 0.9158 0.2507; 0.9995 0.5007 0.4982; 0.1659 0.7515 0.4976; 0.0006 0.6679 0.7505; 0.1659 0.9168 0.7508; 0.3329 0.9981 0.0003; 0.5002 0.2423 0.0047; 0.3309 0.1655 0.2512; 0.5011 0.4155 0.2515; 0.4999 0.2472 0.4884; 0.3247 0.1611 0.7532; 0.3267 0.5040 0.0041; 0.5003 0.7512 0.0021; 0.3341 0.6699 0.2511; 0.4996 0.9160 0.2509; 0.5008 0.7521 0.4991; 0.3323 0.6766 0.7523; 0.4992 0.9186 0.7513; 0.6675 0.9981 0.0016; 0.8344 0.2493 0.0024; 0.6680 0.1650 0.2502; 0.8337 0.4155 0.2499; 0.6672 0.9975 0.4983; 0.8340 0.2492 0.4981; 0.6736 0.1614 0.7519; 0.8406 0.4136 0.7520; 0.6747 0.5042 0.0045; 0.8351 0.7516 0.0019; 0.8345 0.9164 0.2506; 0.6696 0.5011 0.4891; 0.8343 0.7508 0.4995; 0.6678 0.6761 0.7497; 0.8349 0.9173 0.7500", "Zn": "0.3329 0.9978 0.4997; 0.3307 0.5018 0.4849; 0.6662 0.6691 0.2527", "Mo": "0.4996 0.4161 0.7449", "N": "0.0002 0.0017 0.1900; 0.1655 0.2502 0.1901; 0.9991 0.1657 0.4420; 0.1552 0.4123 0.4390; 0.0000 0.0005 0.6910; 0.1661 0.2505 0.6916; 0.9997 0.1671 0.9398; 0.1661 0.4166 0.9412; 0.9992 0.4999 0.1903; 0.1663 0.7485 0.1900; 0.9992 0.6654 0.4417; 0.1554 0.9125 0.4370; 0.9997 0.5006 0.6909; 0.1658 0.7499 0.6906; 0.0003 0.6659 0.9397; 0.1650 0.9159 0.9419; 0.3322 0.0009 0.1901; 0.4997 0.2485 0.1911; 0.3321 0.1764 0.4379; 0.5108 0.4119 0.4424; 0.3325 0.9993 0.7043; 0.4986 0.2489 0.6925; 0.3330 0.1683 0.9419; 0.5003 0.4156 0.9347; 0.3338 0.4989 0.1918; 0.4908 0.7547 0.1861; 0.3337 0.6770 0.4394; 0.5107 0.9130 0.4375; 0.3351 0.4996 0.7058; 0.4992 0.7516 0.6930; 0.3328 0.6666 0.9401; 0.5016 0.9172 0.9413; 0.6677 0.0006 0.1901; 0.8345 0.2486 0.1917; 0.6680 0.1652 0.4417; 0.8338 0.4157 0.4419; 0.6671 0.9999 0.6908; 0.8328 0.2502 0.6906; 0.6670 0.1670 0.9404; 0.8342 0.4161 0.9397; 0.6664 0.4889 0.1873; 0.8432 0.7551 0.1875; 0.6680 0.6661 0.4577; 0.8337 0.9168 0.4416; 0.6665 0.4999 0.6946; 0.8358 0.7513 0.6921; 0.6673 0.6665 0.9390; 0.8335 0.9176 0.9394"}}, "run_times": ["one phase's search with PET-MAD, and its r²SCAN+rVV10 relaxations in our DFT code, 6 runs (96 atoms): 143 to 376 s each on 8 vCPUs (AMD EPYC, Intel Xeon).", "one route's r²SCAN+rVV10 relaxations and elastic bands in our DFT code, with starts and steps from PET-MAD (96 atoms): 656 s on 8 vCPUs (Intel Xeon).", "r²SCAN+rVV10 single points in our DFT code, with a search for lower electronic states and Bader charges (96 atoms): 2,154 s on 8 vCPUs (Intel Xeon).", "the phases, bands and saddle relaxed again in r²SCAN, in our DFT code, with steps from PET-MAD (96 atoms): 468 s on 8 vCPUs (Intel Xeon).", "r²SCAN single points in our DFT code, with a search for lower electronic states (96 atoms): 335 s on 8 vCPUs (Intel Xeon).", "the phases, bands and saddle relaxed again in PBEsol, in our DFT code, with steps from PET-MAD (96 atoms): 454 s on 8 vCPUs (Intel Xeon).", "PBEsol single points in our DFT code, with a search for lower electronic states (96 atoms): 155 s on 8 vCPUs (AMD EPYC).", "the phases, bands and saddle relaxed again in LDA, in our DFT code, with steps from PET-MAD (96 atoms): 256 s on 8 vCPUs (AMD EPYC).", "LDA single points in our DFT code, with a search for lower electronic states (96 atoms): 190 s on 8 vCPUs (Intel Xeon).", "HSE06 single points in our DFT code, with a search for lower electronic states (96 atoms): 97 s on one H100."]}